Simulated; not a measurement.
{"formula": "BTe", "space_group": "R-3m", "property": "lattice thermal conductivity", "of": {"temperature_K": 600}, "method": {"name": "the phonons' Boltzmann equation with three-phonon, four-phonon and isotope scattering, and wave-like tunnelling between branches, on forces from r²SCAN+rVV10", "program": "The DFT code, phono3py 4.13 and FourPhonon 1.3, with our own scripts for the force constants", "known_error": "In our test of r²SCAN+rVV10 near 300 K on 14 crystals of layers or chains, and none of molecules, it was typically a factor of 1.4 from the measured value, and mostly too high."}, "notes": ["The conductivity is a mean over directions, for the perfect lattice as it is at 0 K, whether or not that survives to this temperature.", "The force constants were fitted to the forces in 108 randomly displaced supercells, with Born charges found by perturbation theory with r²SCAN.", "Across weak bonds the value is the least sure: in three layered crystals, other random supercells moved it by 11 to 24%, and the ratio of the best direction to the worst by up to 37%.", "The strongest bonds set the cubic forces' share, which says little of a loosely held atom.", "The carriers' medians are weighted by the heat that each mode carries, and that of the free path needn't be the product of the other two. These medians follow whichever modes still carry the heat, so more scattering can raise them.", "The carriers' speed along a direction is only its part that way, and the figures that name no direction are of the mean.", "Branches are counted from the lowest at each wavevector.", "The phonons' mesh has 3,969 wavevectors, and a listed mode's share of the heat is that of all its equivalent wavevectors together. The modes nearest Γ also stand for the longer waves that the mesh misses, so their shares, and those of the lowest frequencies, depend on the mesh.", "The grains' walls are taken to scatter every phonon. The values by axis within one grain include tunnelling.", "Wavevectors q are in the reciprocal axes of the conventional cell.", "The values leave out spin–orbit coupling.", "The remaining notes are on the crystal's structure and ground state.", "The gap in r²SCAN+rVV10 is typically 20 to 30% too narrow, by our tests.", "With spin–orbit coupling a gap in r²SCAN+rVV10 is usually too narrow, so it needn't be nearer the real one than the gap without."], "values": {"conductivity_W_per_m_K": 25, "conductivity_by_axis_W_per_m_K": {"a": 37, "b": 37, "c": 1.4}, "isotopically_pure_conductivity_W_per_m_K": 31, "conductivity_in_100_nm_grains_W_per_m_K": 14, "conductivity_by_axis_within_one_100_nm_grain_W_per_m_K": {"a": 21, "b": 21, "c": 0.62}, "frequency_below_which_heat_is_carried_in_100_nm_grains_cm-1": {"50%": 103, "90%": 154}, "percent_of_heat_by_the_lowest_three_branches_in_100_nm_grains": 70, "lattice_thermal_diffusivity_mm2_per_s": 14, "isochoric_heat_capacity_MJ_per_m3_K": 1.84, "heat_carriers": {"median_free_path_nm": 67, "median_speed_km_per_s": 2.4, "median_lifetime_ps": 24, "percent_of_heat_capacity_that_carries_half_the_heat": 5.5}, "heat_carriers_along_the_best_direction": {"median_speed_km_per_s": 2.1, "median_lifetime_ps": 24, "percent_of_heat_capacity_that_carries_half_the_heat": 3.6}, "heat_carriers_along_the_worst_direction": {"median_speed_km_per_s": 1.4, "median_lifetime_ps": 95, "percent_of_heat_capacity_that_carries_half_the_heat": 0.06}, "frequency_below_which_heat_is_carried_cm-1": {"50%": 90, "90%": 146}, "percent_of_heat_by_frequency_cm-1": {"0 to 20": 4, "20 to 40": 14, "40 to 60": 11, "60 to 80": 14, "80 to 100": 15, "100 to 120": 13, "120 to 140": 16, "140 to 160": 8, "over 160": 4}, "percent_of_heat_by_branch": {"1": 20, "2": 25, "3": 31, "4": 9, "5": 9, "6": 4, "7 to 12": 1}, "modes_that_carry_the_most_heat": [{"branch": 3, "at": "q = (1/21, 0, 0)", "equivalent_wavevectors": 6, "frequency_cm-1": 30, "speed_km_per_s": 5.7, "lifetime_ps": 88, "percent_of_heat": 1.8}, {"branch": 3, "at": "q = (0, 1/21, 1/3)", "equivalent_wavevectors": 6, "frequency_cm-1": 30, "speed_km_per_s": 5.5, "lifetime_ps": 83, "percent_of_heat": 1.4}, {"branch": 2, "at": "q = (1/21, 0, 0)", "equivalent_wavevectors": 6, "frequency_cm-1": 18, "speed_km_per_s": 3.5, "lifetime_ps": 170, "percent_of_heat": 1.3}, {"branch": 3, "at": "q = (1/21, 0, 1/3)", "equivalent_wavevectors": 6, "frequency_cm-1": 31, "speed_km_per_s": 5.5, "lifetime_ps": 79, "percent_of_heat": 1.3}, {"branch": 2, "at": "q = (1/21, 0, 1/3)", "equivalent_wavevectors": 6, "frequency_cm-1": 19, "speed_km_per_s": 3.2, "lifetime_ps": 150, "percent_of_heat": 0.8}, {"branch": 3, "at": "q = (1/21, 1/21, 1/3)", "equivalent_wavevectors": 12, "frequency_cm-1": 51, "speed_km_per_s": 5.2, "lifetime_ps": 34, "percent_of_heat": 0.8}, {"branch": 2, "at": "q = (0, 1/21, 1/3)", "equivalent_wavevectors": 6, "frequency_cm-1": 20, "speed_km_per_s": 3.3, "lifetime_ps": 140, "percent_of_heat": 0.8}, {"branch": 3, "at": "q = (0, 1/21, 2/3)", "equivalent_wavevectors": 6, "frequency_cm-1": 33, "speed_km_per_s": 4.9, "lifetime_ps": 62, "percent_of_heat": 0.6}], "heat_capacity_weighted_anharmonic_linewidth_percent_of_frequency": 1.1, "cubic_forces_at_classical_thermal_displacements_percent_of_harmonic": 20, "four_phonon_percent_of_heat_carrying_phonons_scattering": 11, "tunnelling_percent_of_conductivity": 0}, "structure": {"cell": {"a": 3.572, "c": 22.511}, "sites": [["B", "6c", 0, 0, 0.0372], ["Te", "6c", 0, 0, 0.2507]], "relaxed_in": "r²SCAN+rVV10", "starting_structure": "a guess, made by putting other elements into a known structure and scaling its cell"}, "ground_state": {"method": "r²SCAN+rVV10", "program": "dft", "energy_above_hull_meV_per_atom": 130, "magnetic_order": "none"}, "notes_on_the_results": {"notes": ["The conductivity would be 17% higher without four-phonon scattering, and 14% lower in the relaxation-time approximation.", "Our own correction for the longest sound waves, which phono3py's mesh samples poorly, gives 4% of the conductivity.", "By the fitted force constants, the lowest optical mode at Γ is 96 cm⁻¹, moving the atoms mostly perpendicular to c, with 96% of its kinetic energy on Te; and the lowest mode of the waves that double the cell, at q = (0, 0, 3/2), is 22 cm⁻¹, moving the atoms mostly perpendicular to c, with 92% of its kinetic energy on Te. Under 40 cm⁻¹ the fit can be off by tens of cm⁻¹, and can hide a weak instability. A mode can be low because its atoms are heavy, so these shares needn't show which atom is held most loosely.", "A separate calculation of its harmonic spectrum, by frozen waves, found no imaginary mode at its own wavevectors."]}, "run_times": {"this_property": ["Drawing of randomly displaced supercells: 1 s on 4 vCPUs (AMD EPYC).", "r²SCAN+rVV10 single point, 54 runs: from 4 s (24 atoms, 18 k-points) to 15 s (32 atoms, 24 k-points) on 16 vCPUs (AMD EPYC), summing to 7.4 min.", "r²SCAN+rVV10 single point, 58 runs: from 10 s (16 atoms, 18 k-points) to 21 s (32 atoms, 2×2×2 k-mesh) on 4 vCPUs (AMD EPYC), summing to 15 min.", "r²SCAN DFPT permittivity and Born charges with their ground state (4 atoms, 242 k-points, 800-point k-mesh for the density and further k-points of its own for the field's response): 57 s on 4 vCPUs (AMD EPYC).", "phono3py and FourPhonon, phonon Boltzmann transport with three-phonon scattering and randomly sampled four-phonon processes, after a fit of force constants to given forces (4 atoms, 3,969 three-phonon q-points): 4.1 min on 16 vCPUs (AMD EPYC).", "Together these used 4.1 vCPU-hours."]}}